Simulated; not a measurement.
{"formula": "Tl2SiS3", "space_group": "P-1", "property": "point defect", "of": {"defect": "Si on S's site", "site": ["S", "2i", 0.479, 0.7511, 0.9962]}, "method": {"name": "HSE06 supercell at one k-point, with the atoms held where r²SCAN+rVV10 left them after a search in PBEsol, and corrected for its size", "program": "VASP 6.6.1, with our DFT code for the band gap and the permittivities, and pydefect 0.10.1 for the correction", "known_error": "This sort of defect wasn't checked systematically, but donors' levels deeper than 0.1 eV were 0.3 eV from measured ones on average, and anion vacancies' 0.5 eV; it binds localised holes less deeply than our study in r²SCAN, by up to 2 eV in the widest gaps."}, "notes": ["Charges from +2 to −2 were calculated, in a supercell of 48 atoms whose images lie 10.7 Å apart. There, at one mean-value k-point, away from Γ, VASP relaxed 18 defect structures with PBEsol, and then, with r²SCAN+rVV10, the best at each charge that the defect held. A relaxation stops, often at its first step in the second functional, once it is predicted to gain under 4 meV more in the first or 8 meV in the second, and that gain is counted. One that runs out of steps may have up to 50 meV left. The size correction (after Kumagai and Oba) uses a static permittivity of 12 to 22 by axis. Of three sites it is on the one that is lowest at a charge of −2, by 0.34 and 0.35 eV in PBEsol. Its other charges were started only there, and on another site its levels may differ.", "Only the nearest neighbours are listed, so longer bonds may be left out.", "The remaining notes are on the crystal's structure and ground state.", "The gap in r²SCAN+rVV10 is typically 20 to 30% too narrow, by our tests.", "With spin–orbit coupling a gap in r²SCAN+rVV10 is usually too narrow, so it needn't be nearer the real one than the gap without."], "caution": "Some of these results are doubtful; see the notes after them.", "values": {"host_band_gap_eV": 2.64, "stable_charges": [2, 0, -1, -2], "transition_levels": [{"charges": "+2/0", "above_valence_band_eV": 0.81, "below_conduction_band_eV": 1.83}, {"charges": "0/-1", "above_valence_band_eV": 1.6, "below_conduction_band_eV": 1.04}, {"charges": "-1/-2", "above_valence_band_eV": 1.82, "below_conduction_band_eV": 0.82}]}, "structure": {"cell": {"a": 6.549, "b": 6.681, "c": 8.328, "alpha": 68.2, "beta": 90.86, "gamma": 68.52}, "sites": [["Tl", "2i", 0.0592, 0.1115, 0.1713], ["Tl", "2i", 0.3112, 0.2574, 0.6098], ["Si", "2i", 0.4538, 0.4318, 0.1789], ["S", "2i", 0.1277, 0.5076, 0.2269], ["S", "2i", 0.2996, 0.7474, 0.5977], ["S", "2i", 0.479, 0.7511, 0.9962]], "relaxed_in": "r²SCAN+rVV10", "starting_structure": "a calculated one from the Materials Project"}, "ground_state": {"method": "r²SCAN+rVV10", "program": "our DFT code", "energy_above_hull_meV_per_atom": 0, "magnetic_order": "none"}, "notes_on_the_results": {"notes": ["VASP then ran HSE06 on six of the defect's structures and on the perfect cell, with the atoms held. Those are the states that were stable in r²SCAN or might become so, and the hybrid hasn't tested any other charge. The valence-band top is the perfect cell's highest level, moved by r²SCAN's step from its k-point to the true top, and the gap of 2.6 eV is HSE06's by our DFT code. These values leave out spin–orbit coupling, which narrows the ground state's gap by 0.13 eV.", "As the Fermi level rises through the gap, the defect's charge goes from +2 to 0, then −1, then −2. (+2/0) lies 0.81 eV above the valence-band top and 1.83 eV below the conduction-band bottom. It takes more than one electron at once (negative U), and there the charge +1 lies 0.23 eV higher. (0/−1) lies 1.60 eV above the valence-band top and 1.04 eV below the conduction-band bottom. (−1/−2) lies 1.82 eV above the valence-band top and 0.82 eV below the conduction-band bottom.", "Counting from the valence-band top, the study from r²SCAN+rVV10's energies, in the same gap, has (+2/0) at 0.72 eV; (0/−1) unsettled at 1.42 eV; (−1/−2) at 1.77 eV. That study's energy at a charge of −1 isn't plain r²SCAN's, whose self-interaction tends to spread a carrier. The trapped hole's energy is taken from its orbital, as calculated in the same structure without that carrier.", "At a charge of −2, it has 2 Si at 2.31 Å and 1 Tl at 3.12 Å, where S had 2 Si at 2.18 Å, and lies 0.3 Å off the site. At a charge of −1, with one unpaired electron and 49% of the atoms' spin on one Si, it has 2 Si at 2.34 Å, where S had 2 Si at 2.18 Å. At a charge of 0, it has 2 Si at 2.29 to 2.39 Å and 1 S at 2.38 Å, where S had 2 Si at 2.18 Å, and lies 0.3 Å off the site, and one S atom has moved 1.0 Å towards the defect's site. At a charge of +2, it has 2 S at 2.35 Å and 2 Si at 2.54 Å, where S had 2 Si at 2.18 Å, and lies 0.9 Å off the site, and 2 S atoms have moved 0.8 Å towards the defect's site.", "With self-interaction taken out, the study in r²SCAN traps a hole 1.77 eV from the valence-band top, at a charge of −1. Methods can differ by half an eV or more on such a carrier, even on one structure.", "The charge −1 is stable by only 0.11 eV, which is within this method's error, so it may not be stable at all. In such a compound of Tl, HSE06's gap may be too wide as well as too narrow, and the levels' depths err with it.", "The remaining notes are on the crystal's structure and ground state.", "Learned potentials relaxed some other structures of this formula and put them higher, and DFT didn't calculate them, so one may still be lower."]}, "run_times": {"this_property": ["Our DFT code, r²SCAN single point (12 atoms, 36 k-points): 9 s on 4 vCPUs (AMD EPYC).", "Our DFT code, r²SCAN single point (12 atoms, 120 k-points): 8 s on 16 vCPUs (AMD EPYC).", "Our DFT code, r²SCAN single point with band energies, 2 runs (12 atoms, 36 k-points): 6 s (bands at 53 k-points) and 10 s (bands at 102 k-points) on 16 vCPUs (AMD EPYC).", "Our DFT code, r²SCAN single point with band energies, 2 runs (12 atoms, 36 k-points): 12 s (bands at 15 k-points) and 16 s (bands at 30 k-points) on 4 vCPUs (AMD EPYC).", "Our DFT code, HSE06 single point with band energies (12 atoms, 36 k-points, bands at 4 k-points): 2.4 min on 16 vCPUs (AMD EPYC).", "Our DFT code, r²SCAN single point with band energies (12 atoms, 60 k-points, bands at 4 k-points): 11 s on 4 vCPUs (AMD EPYC).", "Our DFT code, r²SCAN DFPT Γ-point phonons, permittivity and Born charges with their ground state (12 atoms, 48 k-points, further k-points of its own for the field's response): 44 s on 16 vCPUs (AMD EPYC).", "Our DFT code, r²SCAN DFPT Γ-point phonons with their ground state (12 atoms, 210 k-points): 83 s on 16 vCPUs (AMD EPYC).", "pydefect, finite-size charge corrections, 33 runs: 2 to 5 s each on 4 vCPUs (AMD EPYC), summing to 95 s.", "Its runs, timed or not, include those on the perfect crystal, and the semilocal search for the defect's structures."]}}